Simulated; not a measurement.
{"formula": "Ba2In2O5", "space_group": "I-42m", "property": "infrared spectrum", "method": {"name": "r²SCAN, from the harmonic vibrations at Γ and the Born charges", "program": "dft", "known_error": "In our tests of r²SCAN on 200 measured infrared and Raman lines of 41 crystals, half of the frequencies were within 1.6% and nine in ten within 7%, soft ones worst, but no intensity was compared with a measurement."}, "notes": ["By symmetry, the optical modes are 3A1 + B1, seen in Raman spectra alone; 4B2 + 7E, seen in both Raman and infrared spectra; and 2A2, seen in neither.", "Only a few kinds of bond are examined in naming a mode's motion, so it may also stretch others.", "The lines are at their harmonic, transverse frequencies. Stability away from Γ wasn't calculated. Intensities are areas, averaged over directions and for a mole of the formula as it's written. A relative one has the largest as 100, and is null where symmetry forbids the line. Brackets give the direction of the field that is absorbed. Only the main shares of the kinetic energy are given.", "The remaining notes are on the crystal's structure and ground state.", "The gap of an oxide of Zn, Cd, In or tetravalent Sn in r²SCAN is often half the real one."], "caution": "Some of these results are doubtful; see the notes after them.", "values": {"infrared_active_lines": 11, "strongest_line_cm-1": 557, "its_intensity_km_per_mol": 1216, "total_intensity_km_per_mol": 5896, "highest_polar_longitudinal_frequency_cm-1": 714, "lines": [{"frequency_cm-1": 96, "symmetry": "A2", "relative_intensity": null, "raman_active": false, "kinetic_energy": "Ba 100%"}, {"frequency_cm-1": 105, "symmetry": "E (⊥ c)", "relative_intensity": 2, "raman_active": true, "kinetic_energy": "Ba 76%, In 18%"}, {"frequency_cm-1": 122, "symmetry": "E (⊥ c)", "relative_intensity": 5, "raman_active": true, "kinetic_energy": "Ba 48%, In 31%, O 21%"}, {"frequency_cm-1": 126, "symmetry": "B2 (∥ c)", "relative_intensity": 22, "raman_active": true, "kinetic_energy": "Ba 53%, In 32%, O 15%"}, {"frequency_cm-1": 155, "symmetry": "E (⊥ c)", "relative_intensity": 19, "raman_active": true, "kinetic_energy": "O 79%, Ba 17%"}, {"frequency_cm-1": 158, "symmetry": "E (⊥ c)", "relative_intensity": 61, "raman_active": true, "kinetic_energy": "In 68%, O 21%"}, {"frequency_cm-1": 214, "symmetry": "A1", "relative_intensity": null, "raman_active": true, "kinetic_energy": "In 97%"}, {"frequency_cm-1": 232, "symmetry": "E (⊥ c)", "relative_intensity": 98, "raman_active": true, "kinetic_energy": "O 72%, In 27%"}, {"frequency_cm-1": 238, "symmetry": "B2 (∥ c)", "relative_intensity": 64, "raman_active": true, "kinetic_energy": "O 78%, In 22%"}, {"frequency_cm-1": 241, "symmetry": "B1", "relative_intensity": null, "raman_active": true, "kinetic_energy": "O 100%"}, {"frequency_cm-1": 246, "symmetry": "A1", "relative_intensity": null, "raman_active": true, "kinetic_energy": "O 99%"}, {"frequency_cm-1": 274, "symmetry": "E (⊥ c)", "relative_intensity": 42, "raman_active": true, "kinetic_energy": "O 98%"}, {"frequency_cm-1": 321, "symmetry": "A2", "relative_intensity": null, "raman_active": false, "kinetic_energy": "O 100%"}, {"frequency_cm-1": 506, "symmetry": "A1", "relative_intensity": null, "raman_active": true, "kinetic_energy": "O 99%", "motion": "stretches In–O"}, {"frequency_cm-1": 557, "symmetry": "E (⊥ c)", "relative_intensity": 100, "raman_active": true, "kinetic_energy": "O 90%", "motion": "stretches In–O"}, {"frequency_cm-1": 564, "symmetry": "B2 (∥ c)", "relative_intensity": 59, "raman_active": true, "kinetic_energy": "O 94%", "motion": "stretches In–O"}, {"frequency_cm-1": 697, "symmetry": "B2 (∥ c)", "relative_intensity": 13, "raman_active": true, "kinetic_energy": "O 99%", "motion": "stretches In–O"}]}, "structure": {"cell": {"a": 5.813, "c": 9.261}, "sites": [["Ba", "4c", 0, 0.5, 0], ["In", "4e", 0, 0, 0.2228], ["O", "2a", 0, 0, 0], ["O", "8i", 0.2252, 0.2252, 0.3172]], "relaxed_in": "r²SCAN", "starting_structure": "a calculated one from the Alexandria database"}, "ground_state": {"method": "r²SCAN", "program": "dft", "energy_above_hull_meV_per_atom": 71, "magnetic_order": "none"}, "notes_on_the_results": {"notes": ["The second strongest line, at 232 cm⁻¹, is 98% as strong as the strongest, so a small error could make them change places.", "The Born charges, as means over directions and each element's atoms, are 2.65 for Ba, 3.15 for In and −2.32 for O. A line's dipole needn't follow from the mean Born charges, since their principal values run from −3.10 to −1.95 for O.", "The remaining notes are on the crystal's structure and ground state.", "Another structure of this formula, one from the Materials Project in space group Ima2, lies 70 meV per atom below the crystal."]}, "run_times": {"this_property": ["r²SCAN DFPT Γ-point phonons, permittivity and Born charges with their ground state (9 atoms, 5×5×5 k-mesh, further k-points of its own for the field's response): 20 s on 16 vCPUs (Intel Xeon)."]}}